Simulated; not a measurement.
{"formula": "VFe2Ni6", "space_group": "C2/m", "property": "magnetic ground state among collinear orders", "method": {"name": "r²SCAN", "program": "dft", "known_error": "On metals of V to Ni other than oxides and halides in our tests, it told rightly whether a magnet has a net moment or is an antiferromagnet in 82 of 96, made strong magnets' net moments 14% too large on average, and gave moments to 13 of 22 that have no magnetic order. Its competing phases and elements may have used any of our builds. Put on one zero, their energies agreed within 0.13 meV per atom in nine of ten, but about one magnetic run in fifty ended in another state."}, "notes": ["The moments are spins alone, and a site's is that within a sphere whose radius is about 0.4 of its atom's shortest bond.", "A label such as Ni1 counts that element's sites, in the structure's order.", "Moments that are too large can reverse the polarisation's sign, as they do in iron.", "r²SCAN puts the magnetic metals Cr, Fe and Co too low in energy beside many of their compounds, so one that has been made can seem unstable, most of all where that element is among its competing phases.", "In our tests r²SCAN made most magnetic metals' net moments too large, a few by over half. A weak moment can be several times too large, and even a large one may not be real."], "caution": "Some of these results are doubtful; see the notes after them.", "values": {"magnetic_order": "ferrimagnetic", "kind_of_order_is_decided_in_this_method": true, "net_moment_μB_per_formula_unit": 7.91, "magnetisation_T": 0.92, "site_moments_μB": {"V": -1.22, "Fe": 2.95, "Ni1": 0.68, "Ni2": 0.53, "Ni3": 0.77}, "spin_polarisation_at_fermi_level_percent": -36, "list_of_orders": [{"order": "the ground state's order (spins opposed in all of the Fe–V pairs at 2.53 Å, none of the Fe–Fe pairs at 3.52 Å, all of the Fe–V pairs at 3.57 Å, none of the Fe–Fe pairs at 3.64 Å, none at 4.22 Å and none at 5.47 Å)", "energy_meV_per_magnetic_atom": 0}, {"order": "spins opposed in all of the Fe–V pairs at 2.53 Å, none of the Fe–Fe pairs at 3.52 Å, all of the Fe–V pairs at 3.57 Å, none of the Fe–Fe pairs at 3.64 Å, all at 4.22 Å and all at 5.47 Å", "energy_meV_per_magnetic_atom": 34}, {"order": "spins opposed in all of the Fe–V pairs at 2.53 Å, none of the Fe–Fe pairs at 3.52 Å, none of the Fe–V pairs at 3.57 Å, none of the Fe–Fe pairs at 3.64 Å, none at 4.22 Å and all at 5.47 Å", "energy_meV_per_magnetic_atom": 44}]}, "structure": {"cell": {"a": 7.969, "b": 3.524, "c": 7.507, "beta": 109.04}, "sites": [["V", "2a", 0, 0, 0], ["Fe", "4i", 0.3276, 0, 0.7704], ["Ni", "4i", 0.0009, 0, 0.6666], ["Ni", "4i", 0.3347, 0, 0.1118], ["Ni", "4i", 0.3356, 0, 0.4475]], "relaxed_in": "r²SCAN", "starting_structure": "a calculated one from the Alexandria database"}, "ground_state": {"method": "r²SCAN", "program": "dft", "energy_above_hull_meV_per_atom": 71}, "notes_on_the_results": {"notes": ["By their coarse meshes of k-points, the list's energies can be several meV off.", "The polarisation is averaged over about 0.1 eV, and is negative since it favours the minority spin.", "Spins are parallel out to 2.48 Å, and opposed in all of the Ni2–V pairs at 2.50 Å and in all of the Ni1–V pairs at 2.51 Å.", "This is the lowest state found from 15 collinear starts. The list's distances and energies, per V or Fe or Ni atom, are from rougher runs with fewer k-points, on the structure relaxed from parallel spins. Some spins of a parallel start turned over by themselves, so there is no relaxed parallel state to compare with. The list leaves out further states, from +52 up."]}}